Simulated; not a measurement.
{"material": "P2₁/c Pt₅Se₄(10-2) on Pnma Fe₃C(010)", "family": "joints between two conductors", "design": {"substrate": "Fe3C", "film": "Pt5Se4", "fit": 1}, "method": "One abrupt interface between two stoichiometric slabs in vacuum, at 0 K, with the film strained to the substrate. Indices are on the axes of each space group's standard setting. Each crystal was relaxed beforehand in r²SCAN+rVV10 in VASP. The learned potential PET-MAD ranked its faces and endings, and with D3 chose the arrangement, and but for magnetic metals and some other magnets set the film's thinning and inner displacements and each slab's far face, which DFT holds as they are. r²SCAN+rVV10 in our DFT code (PAW, 480 eV, dipole correction) relaxed up to 6 Å on each side of the interface, and the same atoms of each slab alone, for up to three pairs of endings. The values are those of the pair with the highest work of separation less the cost of its two cuts, which is the potential's less what the bare slabs gain in DFT.", "check_against_measurements": {"summary": "The works were compared with published values for 30 pairs. The 6 pairs of solid elements, whose values rest on estimated surface energies, were 0.27 J/m² off (root mean square), but the 24 of a metal on a carbide, nitride or boride, mostly measured as liquid drops and then raised by 28% (the median by which the solid metals' calculated surface energies exceed their liquids' measured surface tensions), were 1.3 J/m² too high on average, and their differences hardly beat predicting none (1.15 against 1.26 J/m²). The work functions of 41 faces, nearly all of elements, were 0.31 eV off, and 0.11 eV too low on average. Works between other compounds, and the distance, are unchecked. About a fifth of the library was added after this comparison: most of its magnets, ordered alloys and semimetals, every crystal of over 24 atoms, and those with Pr, Nd or a noble gas.", "properties": {"work of separation": {"bar": "missed, with an error in a change of 1.18 J/m², against a bar of 0.45 and 1.44 for predicting no change", "least_change_taken_as_resolved": "1.45 J/m²"}, "contact potential": {"bar": "missed, with an error in a change of 0.41 eV, against a bar of 0.30 and 0.82 for predicting no change", "least_change_taken_as_resolved": "0.45 eV"}}}, "warnings": ["r²SCAN often makes a magnetic metal's moments too large, as it may Fe₃C's.", "Nothing tests how far the two crystals would react in time, or whether this interface could be grown. Other faces, endings or oxygen contents can give very different values."], "substrate": {"formula": "Fe3C", "space_group": "Pnma", "lattice_lengths_A": [5.168, 6.52, 4.538], "face": "(010)", "cells_in_the_ending": 1, "outer_planes_before_relaxing": "Fe₂, Fe₂ at 0.8 Å, Fe₂C₂ at 2.0 Å", "on_the_relaxed_bare_face": "each element's outermost atom lies at a depth of 0.0 Å for Fe and 2.1 Å for C", "bare_work_function_eV": 4.37}, "film": {"formula": "Pt5Se4", "space_group": "P2_1/c", "lattice_lengths_A": [6.603, 4.636, 11.174], "face": "(10-2)", "cells_in_the_ending": 1, "outer_planes_before_relaxing": "Pt₂Se₂, Se₂ at 0.7 Å, Pt₂ at 1.1 Å, Pt₂ at 1.7 Å", "on_the_relaxed_bare_face": "each element's outermost atom lies at a depth of 0.0 Å for Se and 0.3 Å for Pt", "note": "The lattice lengths are the unstrained crystal's, and the bare levels the strained film's.", "bare_work_function_eV": 5.26}, "fit": "1 cell of Pt₅Se₄(10-2) on 3 of Fe₃C(010), with [010] along [001], in 70.4 Å² and 150 atoms; the film is strained by −0.1% and −2.1% in the plane and +1.6% along its normal", "values": {"work_of_separation_J_per_m2": 2.6, "shortest_distance_across_A": 2.36, "contact_potential_eV": 0.88}, "standard_errors": {}, "definitions": {"work_of_separation_J_per_m2": "The energy to part the interface into two relaxed slabs, with the film still strained.", "shortest_distance_across_A": "The shortest distance between an atom of the substrate and one of the film.", "contact_potential_eV": "The film's work function less the substrate's, on the bare faces that join."}, "search": ["the learned potential PET-MAD, with D3's dispersion, relaxed 48 placings of 3 pairs of endings, and has a work of separation of 3.72 J/m² for this one", "Fe₃C ends, before relaxing and in one cell of its face, in Fe₂, Fe₂ at 0.8 Å, Fe₂C₂ at 2.0 Å", "Pt₅Se₄ ends, before relaxing and in one cell of its face, in Pt₂Se₂, Se₂ at 0.7 Å, Pt₂ at 1.1 Å, Pt₂ at 1.7 Å", "the potential has no spin, and was given Cr in place of Fe", "in the search, magnetic Fe₃C kept its bulk's structure throughout"], "other_endings": ["in the same DFT with Fe₃C ending in Fe₂, Fe₂C₂ at 1.2 Å, Fe₂ at 2.5 Å, which ranks 0.29 J/m² behind: contact potential +1.03 eV and work of separation 2.39 J/m², with a bare work function of 4.22 eV for Fe₃C and Se–Fe nearest across (its joined cell's furthest atom, of Pt, moved 1.23 Å; less sure, for a rearranged joined cell)"], "bonding": "shortest distance across 2.36 Å (Se–Fe, the film's atom first); contacts within 1.17 times their covalent radii and 0.7 Å of both atoms' shortest: Se–Fe 14.2 per nm² at 2.36–2.93 Å, Pt–Fe 17.1 per nm² at 2.67–2.95 Å", "magnetism": ["bulk Fe₃C is ferromagnetic, with 2.4 to 2.5 µB on Fe and 7.0 µB for each formula unit, which came lowest from 7 collinear starts in VASP's r²SCAN before it was relaxed, by 139 meV for each magnetic atom; longer and non-collinear orders weren't tried, and the real crystal's may differ", "in our DFT code's spheres, which differ from VASP's, its magnetic atoms nearest the interface have 2.5 to 2.9 µB on Fe, against 2.5 to 3.0 µB on Fe at the bare face; inside the slab they have 2.3 to 2.4 µB on Fe", "with spins started as in the bulk, the joined cell has 173.2 µB, and its parts 173.5"], "moments_of_the_structures_atoms_bohr_magnetons": [2.67, 2.67, -0.21, -0.21, 2.36, 2.36, 2.25, 2.25, 2.45, 2.45, -0.18, -0.17, 2.31, 2.32, 2.29, 2.29, 2.45, 2.45, -0.17, -0.17, 2.29, 2.27, 2.31, 2.31, 2.43, 2.33, -0.16, -0.16, 2.47, 2.62, 2.85, 2.85, 2.67, 2.67, -0.21, -0.21, 2.36, 2.36, 2.25, 2.25, 2.45, 2.45, -0.18, -0.18, 2.31, 2.32, 2.29, 2.3, 2.45, 2.45, -0.17, -0.18, 2.32, 2.29, 2.31, 2.27, 2.44, 2.43, -0.17, -0.16, 2.57, 2.47, 2.84, 2.8, 2.67, 2.67, -0.21, -0.21, 2.36, 2.36, 2.25, 2.25, 2.45, 2.45, -0.17, -0.18, 2.31, 2.31, 2.3, 2.29, 2.45, 2.45, -0.18, -0.17, 2.27, 2.32, 2.26, 2.31, 2.33, 2.44, -0.16, -0.17, 2.62, 2.57, 2.8, 2.86, -0.0, -0.0, 0.0, 0.0, -0.0, -0.0, -0.0, -0.0, -0.0, -0.0, -0.0, -0.0, -0.0, -0.0, -0.01, -0.01, -0.0, -0.0, -0.0, -0.0, -0.0, -0.0, -0.0, -0.0, -0.01, -0.01, 0.01, 0.01, -0.01, -0.01, -0.01, -0.01, -0.0, -0.0, -0.01, -0.01, 0.0, 0.0, -0.02, -0.02, -0.0, -0.0, -0.04, -0.04, -0.01, -0.01, 0.04, 0.04, 0.02, 0.02, 0.14, 0.14, 0.01, 0.01], "structure": {"cell_A": [[4.538, 0.0, 0.0], [0.0, 15.504, 0.0], [0.0, 0.0, 40.32]], "symbols": "Fe Fe C C Fe Fe Fe Fe Fe Fe C C Fe Fe Fe Fe Fe Fe C C Fe Fe Fe Fe Fe Fe C C Fe Fe Fe Fe Fe Fe C C Fe Fe Fe Fe Fe Fe C C Fe Fe Fe Fe Fe Fe C C Fe Fe Fe Fe Fe Fe C C Fe Fe Fe Fe Fe Fe C C Fe Fe Fe Fe Fe Fe C C Fe Fe Fe Fe Fe Fe C C Fe Fe Fe Fe Fe Fe C C Fe Fe Fe Fe Se Se Pt Pt Se Se Pt Pt Pt Pt Pt Pt Se Se Pt Pt Se Se Se Se Pt Pt Se Se Pt Pt Pt Pt Pt Pt Se Se Pt Pt Se Se Se Se Pt Pt Se Se Pt Pt Pt Pt Pt Pt Se Se Pt Pt Se Se", "substrate_atoms": 96, "positions_from_the_learned_potential_A": [[3.8, 4.97, 7.09], [3.01, 2.39, 7.09], [0.28, 3.23, 7.09], [1.99, 0.65, 7.09], [0.74, 1.68, 8.32], [1.53, 4.26, 8.32], [3.8, 3.49, 9.12], [3.01, 0.91, 9.12], [0.74, 0.2, 10.35], [1.53, 2.78, 10.35], [4.26, 1.94, 10.35], [2.55, 4.52, 10.35], [3.01, 0.91, 11.58], [3.8, 3.49, 11.58], [1.53, 4.26, 12.38], [0.74, 1.68, 12.38], [3.8, 4.97, 13.61], [3.01, 2.39, 13.61], [0.28, 3.23, 13.61], [1.99, 0.65, 13.61], [0.74, 1.68, 14.84], [1.53, 4.26, 14.84], [3.8, 3.49, 15.64], [3.01, 0.91, 15.64], [0.74, 0.2, 16.87], [1.53, 2.78, 16.87], [4.26, 1.94, 16.87], [2.55, 4.52, 16.87], [3.01, 0.91, 18.1], [3.8, 3.49, 18.1], [1.53, 4.26, 18.9], [0.74, 1.68, 18.9], [3.8, 10.14, 7.09], [3.01, 7.55, 7.09], [0.28, 8.4, 7.09], [1.99, 5.81, 7.09], [0.74, 6.85, 8.32], [1.53, 9.43, 8.32], [3.8, 8.66, 9.12], [3.01, 6.07, 9.12], [0.74, 5.37, 10.35], [1.53, 7.95, 10.35], [4.26, 7.1, 10.35], [2.55, 9.69, 10.35], [3.01, 6.07, 11.58], [3.8, 8.66, 11.58], [1.53, 9.43, 12.38], [0.74, 6.85, 12.38], [3.8, 10.14, 13.61], [3.01, 7.55, 13.61], [0.28, 8.4, 13.61], [1.99, 5.81, 13.61], [0.74, 6.85, 14.84], [1.53, 9.43, 14.84], [3.8, 8.66, 15.64], [3.01, 6.07, 15.64], [0.74, 5.37, 16.87], [1.53, 7.95, 16.87], [4.26, 7.1, 16.87], [2.55, 9.69, 16.87], [3.01, 6.07, 18.1], [3.8, 8.66, 18.1], [1.53, 9.43, 18.9], [0.74, 6.85, 18.9], [3.8, 15.31, 7.09], [3.01, 12.72, 7.09], [0.28, 13.57, 7.09], [1.99, 10.98, 7.09], [0.74, 12.01, 8.32], [1.53, 14.6, 8.32], [3.8, 13.83, 9.12], [3.01, 11.24, 9.12], [0.74, 10.53, 10.35], [1.53, 13.12, 10.35], [4.26, 12.27, 10.35], [2.55, 14.86, 10.35], [3.01, 11.24, 11.58], [3.8, 13.83, 11.58], [1.53, 14.6, 12.38], [0.74, 12.01, 12.38], [3.8, 15.31, 13.61], [3.01, 12.72, 13.61], [0.28, 13.57, 13.61], [1.99, 10.98, 13.61], [0.74, 12.01, 14.84], [1.53, 14.6, 14.84], [3.8, 13.83, 15.64], [3.01, 11.24, 15.64], [0.74, 10.53, 16.87], [1.53, 13.12, 16.87], [4.26, 12.27, 16.87], [2.55, 14.86, 16.87], [3.01, 11.24, 18.1], [3.8, 13.83, 18.1], [1.53, 14.6, 18.9], [0.74, 12.01, 18.9], [3.82, 4.98, 33.23], [3.01, 12.73, 33.22], [1.64, 10.71, 32.85], [0.66, 2.96, 32.85], [2.41, 1.27, 32.7], [4.42, 9.01, 32.7], [0.64, 6.64, 32.02], [1.66, 14.4, 32.02], [0.1, 12.28, 31.45], [2.19, 4.53, 31.44], [3.69, 2.38, 30.84], [3.15, 10.13, 30.84], [2.07, 7.83, 30.46], [0.23, 0.08, 30.47], [3.12, 13.83, 29.93], [3.71, 6.08, 29.93], [0.53, 4.06, 29.69], [1.76, 11.81, 29.69], [3.95, 9.62, 28.52], [2.88, 1.86, 28.52], [1.52, 15.38, 28.33], [0.78, 7.63, 28.32], [2.48, 5.91, 27.83], [4.36, 13.66, 27.83], [0.73, 11.3, 27.35], [1.56, 3.54, 27.36], [0.01, 1.45, 26.77], [2.28, 9.2, 26.77], [3.83, 7.11, 26.18], [3.0, 14.86, 26.18], [2.08, 12.5, 25.7], [0.21, 4.75, 25.71], [3.06, 3.02, 25.21], [3.77, 10.77, 25.21], [0.61, 8.8, 25.04], [1.68, 1.04, 25.04], [4.11, 14.39, 23.88], [2.73, 6.63, 23.87], [1.49, 4.53, 23.62], [0.8, 12.28, 23.62], [2.42, 10.52, 23.06], [4.4, 2.77, 23.05], [0.91, 0.55, 22.57], [1.38, 8.3, 22.58], [4.37, 6.15, 22.23], [2.46, 13.9, 22.24], [3.76, 11.61, 21.36], [3.08, 3.85, 21.34], [2.19, 1.6, 20.71], [0.09, 9.36, 20.72], [2.95, 7.62, 20.32], [3.88, 15.36, 20.32], [0.73, 13.39, 20.73], [1.58, 5.64, 20.73]], "relaxed_positions_A": [[3.8, 4.97, 7.09], [3.01, 2.39, 7.09], [0.28, 3.23, 7.09], [1.99, 0.65, 7.09], [0.74, 1.68, 8.32], [1.53, 4.26, 8.32], [3.8, 3.49, 9.12], [3.01, 0.91, 9.12], [0.74, 0.2, 10.35], [1.53, 2.78, 10.35], [4.26, 1.94, 10.35], [2.55, 4.52, 10.35], [3.01, 0.91, 11.58], [3.8, 3.49, 11.58], [1.53, 4.26, 12.38], [0.74, 1.68, 12.38], [3.8, 4.97, 13.61], [3.01, 2.39, 13.61], [0.28, 3.23, 13.61], [1.99, 0.65, 13.61], [0.74, 1.68, 14.84], [1.53, 4.27, 14.84], [3.8, 3.48, 15.64], [3.0, 0.91, 15.66], [0.74, 0.19, 16.86], [1.53, 2.76, 16.86], [4.28, 1.93, 16.88], [2.52, 4.5, 16.81], [2.99, 0.96, 18.09], [3.88, 3.58, 18.06], [1.68, 3.98, 18.93], [0.64, 1.61, 18.9], [3.8, 10.14, 7.09], [3.01, 7.55, 7.09], [0.28, 8.4, 7.09], [1.99, 5.81, 7.09], [0.74, 6.85, 8.32], [1.53, 9.43, 8.32], [3.8, 8.66, 9.12], [3.01, 6.07, 9.12], [0.74, 5.37, 10.35], [1.53, 7.95, 10.35], [4.26, 7.1, 10.35], [2.55, 9.69, 10.35], [3.01, 6.07, 11.58], [3.8, 8.66, 11.58], [1.53, 9.43, 12.38], [0.74, 6.85, 12.38], [3.8, 10.14, 13.61], [3.01, 7.55, 13.61], [0.28, 8.4, 13.61], [1.99, 5.81, 13.61], [0.73, 6.84, 14.84], [1.53, 9.44, 14.84], [3.81, 8.66, 15.66], [3.0, 6.07, 15.65], [0.74, 5.36, 16.92], [1.53, 7.95, 16.86], [4.24, 7.1, 16.86], [2.53, 9.68, 16.88], [2.99, 6.04, 18.12], [3.82, 8.72, 18.08], [1.64, 9.36, 18.9], [0.68, 6.95, 18.83], [3.8, 15.31, 7.09], [3.01, 12.72, 7.09], [0.28, 13.57, 7.09], [1.99, 10.98, 7.09], [0.74, 12.01, 8.32], [1.53, 14.6, 8.32], [3.8, 13.83, 9.12], [3.01, 11.24, 9.12], [0.74, 10.53, 10.35], [1.53, 13.12, 10.35], [4.26, 12.27, 10.35], [2.55, 14.86, 10.35], [3.01, 11.24, 11.58], [3.8, 13.83, 11.58], [1.53, 14.6, 12.38], [0.74, 12.01, 12.38], [3.8, 15.31, 13.61], [3.01, 12.72, 13.61], [0.28, 13.57, 13.61], [1.99, 10.98, 13.61], [0.74, 12.02, 14.84], [1.54, 14.59, 14.84], [3.81, 13.82, 15.65], [3.0, 11.23, 15.64], [0.74, 10.51, 16.86], [1.53, 13.11, 16.92], [4.29, 12.25, 16.81], [2.57, 14.85, 16.86], [2.93, 11.33, 18.06], [3.82, 13.79, 18.12], [1.6, 14.7, 18.83], [0.59, 11.73, 18.93], [3.82, 5.0, 33.27], [3.01, 12.75, 33.27], [1.64, 10.73, 32.89], [0.66, 2.98, 32.89], [2.41, 1.28, 32.74], [4.42, 9.03, 32.74], [0.63, 6.66, 32.06], [1.66, 14.42, 32.06], [0.1, 12.3, 31.49], [2.19, 4.55, 31.49], [3.69, 2.4, 30.88], [3.14, 10.14, 30.89], [2.07, 7.85, 30.5], [0.22, 0.1, 30.51], [3.12, 13.85, 29.97], [3.71, 6.1, 29.97], [0.53, 4.08, 29.73], [1.76, 11.83, 29.73], [3.95, 9.64, 28.56], [2.88, 1.88, 28.56], [1.51, 15.4, 28.37], [0.78, 7.65, 28.37], [2.48, 5.93, 27.87], [4.35, 13.68, 27.87], [0.73, 11.32, 27.4], [1.56, 3.56, 27.4], [0.01, 1.47, 26.81], [2.28, 9.22, 26.81], [3.83, 7.13, 26.22], [3.0, 14.88, 26.23], [2.08, 12.52, 25.75], [0.21, 4.77, 25.75], [3.05, 3.03, 25.27], [3.77, 10.78, 25.27], [0.62, 8.81, 25.08], [1.67, 1.05, 25.08], [4.06, 14.38, 23.91], [2.77, 6.63, 23.91], [1.5, 4.55, 23.68], [0.79, 12.31, 23.68], [2.44, 10.54, 23.14], [4.39, 2.79, 23.13], [0.83, 0.51, 22.62], [1.45, 8.26, 22.62], [4.42, 6.16, 22.25], [2.41, 13.91, 22.26], [3.78, 11.71, 21.54], [3.04, 3.96, 21.54], [2.16, 1.64, 20.8], [0.12, 9.39, 20.81], [2.98, 7.6, 20.39], [3.84, 15.35, 20.39], [0.74, 13.37, 20.62], [1.55, 5.62, 20.62]], "largest_force_eV_per_A": 0.079}, "run_times": ["structure search with the learned potential PET-MAD and D3 (150 atoms): 474 s on 16 vCPUs (AMD EPYC).", "r²SCAN+rVV10 relaxation of a slab in our DFT code, 6 runs (54 to 150 atoms): 97 to 3,691 s each on 16 vCPUs (Intel Xeon).", "r²SCAN+rVV10 single point of a slab in our DFT code, 2 runs (150 atoms): 388 to 398 s each on 60 vCPUs (Intel Xeon).", "r²SCAN+rVV10 single point of a slab in our DFT code, 3 runs (54 to 96 atoms): 97 to 592 s each on 16 vCPUs (Intel Xeon)."]}